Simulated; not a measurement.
{"formula": "NaInO2", "space_group": "R-3m", "property": "the band gap in LAK, TASK, mTASK or HLE17, semilocal stand-ins for a hybrid", "method": {"name": "a meta-GGA made for gaps, starting from the crystal as relaxed in r²SCAN", "program": "VASP 6.6.1", "settings": {"functional": "LAK"}, "run_in": "LAK", "in_general": "Each meta-GGA is self-consistent on the ground state's structure and magnetic order, without spin–orbit coupling. Against measured gaps, our mean signed errors for s–p semiconductors and for insulators over 4.5 eV were: TASK +0.1 and −0.5 eV, mTASK +0.4 and +0.5, LAK −0.2 and −2.4, HLE17 −0.3 and −1.7, and r²SCAN −0.6 and −2.5. All were low for oxides with empty d shells, and TASK averaged −0.7 in oxides and fluorides. VASP gives the levels, and our own scripts find the band edges. Any check in GPAW calls Libxc through a wrapper of our own for LAK and HLE17, and makes some of its PAW files afresh."}, "structure": {"cell": {"a": 3.241, "c": 16.317}, "sites": [["Na", "3a", 0, 0, 0], ["In", "3b", 0, 0, 0.5], ["O", "6c", 0, 0, 0.2381]], "relaxed_in": "r²SCAN", "starting_structure": "a calculated one from the Materials Project"}, "values": {"band_gap_in_LAK_in_eV": 2.92, "excess_of_the_least_direct_gap_over_the_band_gap_in_LAK_in_eV": 0.08}, "notes_on_the_results": {"notes": ["Band gap in LAK, by VASP, on the structure that r²SCAN gave: 2.92 eV, indirect, from the zone-boundary point k = (0, 0, 1.5) to Γ. The least direct gap is 3.00 eV, at Γ. Here k is in the reciprocal axes of the conventional cell.", "Band gap in r²SCAN itself, by our DFT code in the ground state: 2.69 eV, indirect, from the zone-boundary point k = (0, 0, 1.5) to Γ."]}, "run_times": {"this_calculation": ["VASP, LAK ground state and band-edge search (4 atoms, 196 k-points): 47 s on 16 vCPUs (AMD EPYC)."]}}